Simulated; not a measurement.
{"formula": "NaGaH3BP2O10", "space_group": "C2/c", "property": "elastic stiffness", "method": {"name": "r²SCAN, from the stresses under strains of about 1% with the atoms relaxed, at 0 K", "program": "dft", "known_error": "In our tests of r²SCAN on semiconductors and insulators without moments, the bulk modulus was typically 6% from the measured one (167 crystals), and the shear modulus 4%, mostly too high (57)."}, "notes": ["The constants are the independent ones, in Voigt's notation, with x along a and y in the plane of a and b.", "The first three moduli are a polycrystal's, as Hill's means of Reuss's and Voigt's bounds, and they give the sound speeds and the Debye temperature. The hydrostatic bulk modulus is a single crystal's, in the limit of zero pressure. The minimum conductivity is Cahill's estimate of what vibrations alone would carry in the same solid fully disordered, at high temperature, and isn't the crystal's.", "An elastically stable crystal can still have unstable vibrations.", "The remaining notes are on the crystal's structure and ground state.", "The gap in r²SCAN is typically 20 to 30% too narrow, by our tests."], "caution": "The crystal's structure or ground state is in some doubt; see the notes after the results.", "values": {"bulk_modulus_GPa": 70.6, "shear_modulus_GPa": 49.5, "young_modulus_GPa": 120, "poisson_ratio": 0.22, "elastically_stable": true, "elastic_constants_GPa": {"C11": 127, "C12": 23.2, "C13": 24.8, "C22": 130, "C23": 73.7, "C33": 157, "C44": 64.1, "C55": 44.6, "C66": 58.5, "C15": 10.5, "C25": -25.7, "C35": -20.5, "C46": -6.7}, "density_g_per_cm3": 3.19, "hydrostatic_bulk_modulus_GPa": 68.2, "bulk_modulus_bounds_GPa": [68.2, 73.1], "shear_modulus_bounds_GPa": [46.1, 52.9], "universal_anisotropy_index": 0.81, "bulk_over_shear_modulus": 1.43, "young_moduli_along_x_y_z_GPa": [116, 86.5, 113], "linear_compressibilities_along_x_y_z_per_TPa": [5.96, 5.41, 3.3], "longitudinal_sound_speed_km_per_s": 6.55, "transverse_sound_speed_km_per_s": 3.94, "mean_sound_speed_km_per_s": 4.36, "debye_temperature_K": 613, "minimum_lattice_thermal_conductivity_W_per_m_K": 1.8}, "structure": {"cell": {"a": 10.395, "b": 8.114, "c": 9.074, "beta": 116.5}, "sites": [["Na", "4e", 0, 0.1351, 0.25], ["Ga", "4c", 0.25, 0.25, 0], ["H", "4d", 0.25, 0.25, 0.5], ["H", "8f", -0.0099, 0.3181, 0.9272], ["B", "4e", 0, 0.5298, 0.25], ["P", "8f", 0.2224, 0.0666, 0.6778], ["O", "8f", 0.0621, 0.3703, 0.9013], ["O", "8f", 0.1108, 0.4205, 0.2484], ["O", "8f", 0.1619, 0.1995, 0.5413], ["O", "8f", 0.1719, 0.1064, 0.11], ["O", "8f", 0.1743, 0.0983, 0.8105]], "relaxed_in": "r²SCAN", "starting_structure": "a measured one from the Crystallography Open Database"}, "ground_state": {"method": "r²SCAN", "program": "dft", "energy_above_hull_meV_per_atom": 0, "magnetic_order": "none"}, "notes_on_the_results": {"notes": ["The remaining notes are on the crystal's structure and ground state.", "Learned potentials relaxed some other structures of this formula and put them higher, and DFT didn't calculate them, so one may still be lower."]}, "run_times": {"this_property": ["r²SCAN relaxation in a fixed cell for the elastic constants, 9 runs (36 atoms, 60 k-points): from 13 s (3 steps) to 37 s (6 steps) on 16 vCPUs (AMD EPYC), summing to 3.5 min."]}}